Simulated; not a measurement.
{"formula": "Na2BaSi2O6", "space_group": "P2_1", "property": "Pockels effect", "method": {"name": "r²SCAN perturbation theory for χ⁽²⁾, the Raman tensors, the Born charges and the vibrations at Γ, in a clamped cell at 0 K and at low optical frequency", "program": "The DFT code, with our own scripts for combining those by Veithen, Gonze and Ghosez's formula", "known_error": "In our tests on ten bulk crystals with gaps over 1.5 eV in r²SCAN, a main entry was typically 16% from the measured one and 0.6 to 1.3 times it, but three or four times off against films of AlN and GaN, and other entries were rougher."}, "notes": ["r is in Voigt's notation, with x along a, y along b and z normal to both. Symmetry gives the entries that aren't listed, and all change sign in the inverted crystal.", "Each largest value is over all polarisations of the light and directions of the field. The field's sense, which isn't given, is the one that makes r positive, and its parts' signs follow that.", "A field E changes the refractive index n by −n³rE/2.", "The electrons' and the ions' parts are given for the six largest entries only.", "The remaining notes are on the crystal's structure and ground state.", "The gap in r²SCAN is typically 20 to 30% too narrow, by our tests."], "structure": {"cell": {"a": 5.708, "b": 4.77, "c": 11.366, "beta": 91.47}, "sites": [["Na", "2a", 0.1818, -0.0022, 0.4851], ["Na", "2a", 0.3006, 0.5, 0.3211], ["Ba", "2a", 0.2518, 1.0121, 0.0971], ["Si", "2a", 0.2206, 0.9488, 0.8042], ["Si", "2a", 0.3218, 0.4567, 0.652], ["O", "2a", 0.0128, 0.5282, 0.1276], ["O", "2a", 0.1739, 0.6247, 0.7549], ["O", "2a", 0.2248, 0.5182, 0.5214], ["O", "2a", 0.2532, 0.1224, 0.679], ["O", "2a", 0.4024, 0.002, 0.3221], ["O", "2a", 0.4572, 0.9756, 0.8826]], "relaxed_in": "r²SCAN", "starting_structure": "a measured one from the Crystallography Open Database"}, "values": {"largest_r_pm_per_V": 0.61, "largest_n3r_pm_per_V": 2.62, "largest_n3r_over_the_permittivity_along_the_field_pm_per_V": 0.29, "of_the_largest_r": {"light_polarised": "at θ = 15° from z and φ = 0° from x", "field": "along b", "electrons_part_pm_per_V": -0.01, "ions_part_pm_per_V": 0.62, "clamped_permittivity_along_the_field": 9.01, "vibrations_that_give_most": [{"frequency_cm-1": 85, "part_pm_per_V": 0.51, "kinetic_energy": "61% on Ba, 21% on O and 10% on Si"}]}, "r_pm_per_V": {"r32": 0.53, "r12": -0.43, "r52": 0.29, "r61": -0.28, "r43": 0.2, "r22": 0.2, "r63": 0.13, "r41": -0.03}, "electrons_parts_pm_per_V": {"r32": 0.0, "r12": -0.13, "r52": -0.01, "r61": -0.13, "r43": 0.0, "r22": 0.2}, "ions_parts_pm_per_V": {"r32": 0.53, "r12": -0.3, "r52": 0.3, "r61": -0.15, "r43": 0.2, "r22": 0.0}, "refractive_indices_for_light_polarised": {"at θ = 77° from z and φ = 180° from x": 1.605, "along b": 1.617, "at θ = 13° from z and φ = 0° from x": 1.626}}, "ground_state": {"method": "r²SCAN", "program": "dft", "energy_above_hull_meV_per_atom": 8, "magnetic_order": "none"}, "notes_on_the_results": {"notes": ["The electrons' response keeps r²SCAN's own gap, which is about 5.0 eV on its k-mesh, though a mesh can miss the band edges. The cell is clamped, as above its acoustic resonances, so the part that a piezoelectric strain adds is left out.", "The product n³r is largest for about the same light and field as r.", "The ratio of n³r to the clamped permittivity along the field is largest for about the same light and field as r."]}, "run_times": {"this_property": ["r²SCAN DFPT Raman tensors and χ⁽²⁾ with their ground state (22 atoms, 24 k-points, 40-point k-mesh for the density and further k-points of its own for the field's response): 98 s on 16 vCPUs (AMD EPYC).", "r²SCAN DFPT Γ-point phonons, permittivity and Born charges with their ground state (22 atoms, 32 k-points, further k-points of its own for the field's response): 56 s on 16 vCPUs (Intel Xeon).", "Together these used 41 vCPU-minutes."]}}